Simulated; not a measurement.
{"formula": "Ru2Ge3", "space_group": "Pbcn", "property": "band gap", "method": {"name": "HSE06, without phonons or spin–orbit coupling, but for the values that name the coupling", "program": "dft"}, "structure": {"cell": {"a": 11.462, "b": 9.248, "c": 5.726}, "sites": [["Ru", "4c", 0, 0.0434, 0.25], ["Ru", "4c", 0, 0.5741, 0.25], ["Ru", "8d", 0.2462, 0.1877, 0.2414], ["Ge", "8d", 0.074, 0.2158, 0.9591], ["Ge", "8d", 0.1344, 0.3989, 0.4025], ["Ge", "8d", 0.1749, 0.0666, 0.5878]], "relaxed_in": "r²SCAN", "starting_structure": "a calculated one from the Materials Project"}, "values": {"band_gap_eV": 0.87, "gap_type": "direct", "valence_top_at": "Γ", "conduction_bottom_at": "Γ", "least_direct_gap_eV": 0.87, "band_gap_with_spin_orbit_eV": 0.87}, "measured": ["Measured: band gap 0.52 eV (orthorhombic, resistivity vs temperature).", "Measured: band gap 0.52 eV (low-temperature, thermal gap)."], "ground_state": {"method": "r²SCAN", "program": "dft", "energy_above_hull_meV_per_atom": 0, "band_gap_eV": 0.53, "magnetic_order": "none"}, "notes_on_the_results": {"notes": ["Spin–orbit coupling doesn't change the gap in r²SCAN on this structure, and so is taken not to change HSE06's."], "on_the_method": {"known_error": "In our tests on 13 compounds of Ru, Rh or Os without moments, to which it gave under 2.3 eV, HSE06's gap was always wider than the measured one, by 0.35 eV on average."}}, "run_times": {"this_property": ["HSE06 single point with band energies (40 atoms, 16 k-points, bands at 2 k-points): 64 s on 32 vCPUs (AMD EPYC).", "r²SCAN+SOC single point with band energies (40 atoms, 45 k-points, with a search for the band edges over many further k-points): 84 s on 16 vCPUs (AMD EPYC).", "Together these used 57 vCPU-minutes.", "Of these, the runs added for a study of the band edges with spin–orbit coupling (methods run: r²SCAN+SOC) used 22 vCPU-minutes.", "A calculation may also rest on runs that weren't added for it."]}}